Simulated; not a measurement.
{"formula": "BaPdPtSn2", "space_group": "P4/nmm", "property": "surface energy and work function", "of": {"face": "(1 0 0)", "termination": "BaPdPtSn2, with BaPdPtSn2 at 2.40 Å beneath it as cut"}, "method": {"name": "r²SCAN on a slab", "program": "dft", "known_error": "In our r²SCAN tests, work functions were 0.2 eV too low on average and up to 0.7 (37 faces of 16 crystals), and five elements' mean surface energies within 21% of measurement; compounds' are untested."}, "notes": ["The surface stress is rough: in our test on one face of a metal, it went from 0.8 to 1.9 N/m with the mesh and the thickness.", "The slab is bare and stoichiometric. A learned potential (PET-OMat) chose its cut and starting positions, from which r²SCAN relaxed it. A reconstruction may have been missed, and no other thickness was tried.", "The values leave out spin–orbit coupling."], "structure": {"origin_choice": 2, "cell": {"a": 4.802, "c": 10.542}, "sites": [["Ba", "2c", 0.25, 0.25, 0.2467], ["Pd", "2a", 0.75, 0.25, 0], ["Pt", "2c", 0.25, 0.25, 0.6249], ["Sn", "2b", 0.75, 0.25, 0.5], ["Sn", "2c", 0.25, 0.25, 0.8823]], "relaxed_in": "r²SCAN", "starting_structure": "a guess, made by putting other elements into another crystal's structure, and relaxing or resizing it with learned potentials", "slab": {"atoms": 30, "thickness_A": 14.4, "surface_cell": {"a": 4.8, "b": 10.54, "gamma": 90.0}}}, "values": {"surface_energy_J_per_m2": 0.8, "work_function_eV": 3.7, "tensile_surface_stress_averaged_over_directions_N_per_m": 1.6, "outer_atoms_move_out_from_slab_middle_A": {"Ba": 0.02, "Pd": -0.3, "Pt": -0.19, "Sn": {"least": 0.05, "greatest": 0.27}}}, "ground_state": {"method": "r²SCAN", "program": "dft", "energy_above_hull_meV_per_atom": 0, "magnetic_order": "none"}, "notes_on_the_results": {"notes": ["The cut breaks 11.9 Ba–Sn (3.59 to 3.66 Å), 7.9 Ba–Pt (3.66 Å), 4.0 Ba–Pd (3.54 Å), 4.0 Pd–Sn (2.70 Å) and 4.0 Pt–Sn (2.74 Å) bonds per nm², for the two new faces together."]}, "run_times": {"this_property": ["The learned potential PET-OMat, first guess at the structure, which DFT may not use (10 atoms): 8 s on 4 vCPUs (Intel Xeon).", "The learned potential PET-OMat, screening and relaxations of candidate slabs, 3 runs (at most 112 atoms): from 51 s (1 face) to 6.0 min (13 faces) on 16 vCPUs (AMD EPYC), summing to 8.2 min.", "r²SCAN relaxation in a fixed cell, 6 runs (cell with vacuum): from 49 s (30 atoms, 32 k-points, 5 steps) to 2.4 min (30 atoms, 32 k-points, 8 steps) on 16 vCPUs, summing to 8.8 min.", "r²SCAN single point, 10 runs: from 23 s (10 atoms, 1,008 k-points) to 1.9 min (30 atoms, 60 k-points, cell with vacuum) on 16 vCPUs (Intel Xeon), summing to 10 min.", "Together these used 7.2 vCPU-hours.", "These runs were for 6 cuts of its faces together."]}}